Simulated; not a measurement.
{"fragment": "MoF5", "formula": "MoF5", "covered_by": "I*, 7 in the cell, or 5.6 a nm²", "face": "tetragonal MoSi₂(112)", "about": "Part of a network of reactions for the thermal atomic layer deposition of MoSi2 on itself. The slab was cut from the crystal at rev-vdW-DF2's lattice (a = 3.215, c = 7.867 Å), and is 8.3 Å thick, with its lowest 57% of atoms held and Si outermost. In rev-vdW-DF2 it had the lowest surface energy of 19 endings of 9 low-index faces that aren't polar, each in its smallest cell, at chemical potentials midway between those of the film's equilibria with its two neighbouring solids. In rev-vdW-DF2's tests of this slab with Cl, CO and an adatom, a finer k-mesh than the energies' moved an energy of adsorption by up to 0.02 eV (1.8%), a wider cell (where the site was the same) by 0.03 eV (2.3%), and more held layers by 0.09 eV (7.4%), where the percentages are of those energies' mean size. Its outer atoms shift off their symmetric places, in patterns that lie within 0.02 eV a cell of one another. The film is taken to be this form of the crystal, though it may grow in another, or be amorphous.", "method": "Plane-wave PAW DFT in our DFT code. rev-vdW-DF2 made the structures and vibrations, from starts that learned potentials proposed, and r²SCAN+rVV10, optB88-vdW and RPBE are single points on those structures. optB88-vdW is close kin to rev-vdW-DF2, so their agreement shows little. RPBE has no dispersion, so it binds large fragments too weakly, to the slab and to each other. A star marks what is adsorbed. Energies are electronic, with no zero-point energy unless they say so. PET-MAD ran with D3 dispersion. The slab is Mo24Si60, with its lowest 48 atoms held, in a cell of 1.24 nm² by 27.5 Å, with a dipole correction. Its k-mesh is 2×2 shifted for structures and 3×3 for energies, which are extrapolated from a Gaussian smearing of 0.2 eV. Each energy had a search for lower electronic states. rev-vdW-DF2's also tested for a magnet, and the other methods have spin only where it found one. In a bond or a structure the slab's atoms are marked (s) and the layer's (l), and z is from the slab's highest atom under the layer alone. Atoms count as bonded within 1.22 times the sum of their covalent radii plus 0.1 Å, and hollows of different stacking aren't told apart. Wavenumbers are with the slab held still, so by the reduced mass the stretch of a bond to one of its atoms is too low, by up to about half where that atom is much the lighter. The layer is held still too, so the stretch of a heavy atom's bond to one of its light atoms can be several times too low. The layer's copies are spectators, and whatever the equation names is added to them. Every structure has that same count, which stay whole on the slab but are arranged anew, and its energy is taken against the layer alone, as its own search arranged it, which needn't be the lowest way. What is added can squeeze the spectators into the rest of a small cell, which can cost more than on a wide face at this coverage. Only a metal atom that is added, bare or in a complex, may bond to spectators, and not if one of its ligands is their like. Any other bond to one counts as another species, and so as another step. Whether such a layer would form, or last at a process's temperature, isn't tested here.", "the_layer_alone_in_rev-vdW-DF2": {"copies_by_their_bonds": {"I to 1 Si": 6, "I to 1 Mo and 2 Si": 1}, "it_rebuilds_the_face": "It moves atoms of the slab by up to about 1.0 Å."}, "known_errors": ["Against 9 binding energies of H, O and small molecules on Ru, Rh and Ir, derived from measurements, the mean absolute error was 0.33 eV (29% of the mean size) in rev-vdW-DF2, 0.49 (43%) in r²SCAN+rVV10, 0.33 (29%) in optB88-vdW and 0.29 (25%) in RPBE. In rev-vdW-DF2, all of them were too strong. RPBE's error is mostly that of NH₃ and two alkanes, which it binds too weakly or not at all. In rev-vdW-DF2, 7 differences between them of over 0.2 eV (0.61 on average) were 25% off, and 100% had the right sign. So rev-vdW-DF2 missed our pass mark (0.2 eV and 25%, with differences under 50% off and 85% right in sign). Trends between faces are barely tested. No measured case had a halogen, a precursor or a large ligand, or was on Mo or a compound.", "In all 26 whole reactions that were checked against tabulated enthalpies (of metal halides, carbonyls and RuO₄), all four methods put the way from the gaseous precursor to the film too far uphill, by a mean 1.6 to 1.9 eV a molecule (47% to 57% of the mean size). Their spread doesn't show this error, and how it's shared among the steps is unknown.", "That check is of clean faces. Among spectators only two values were checked, water's binding among O on Ru and CO's barrier to burning among O on Rh (with 0.44 of a layer, against the measured 0.5), and the mean absolute error was 0.18 eV (20% of the mean size) in rev-vdW-DF2, 0.33 (37%) in r²SCAN+rVV10, 0.18 (21%) in optB88-vdW and 0.27 (30%) in RPBE. These are too few for a pass.", "A lower arrangement may exist. A fragment that is no step's reactant has seldom had such a start.", "Of 161 random states and tops on covered faces, a search twice as long from another seed found one lower by over 0.1 eV for 29 (18%), by 1.12 eV at most, and only a higher one for 25. It found one for 1 of the 2 that had none.", "In 14 random cases with no spin in the narrower cells, VASP's r²SCAN+rVV10 gave the saddles' heights over their two ends within 0.008 eV of this program's on average (1.0% of their mean size), and 0.04 eV at worst."], "search": "The learned potential PET-MAD relaxed 112 starts, and then 96 changes to the lowest. The starts brought the free molecule down onto the layer or into a hole in it, or took its poses from the clean face, so a lower form may lie behind a barrier. Some were set aside, as one of the slab's atoms left its site (21 starts); a spectator rose out of contact with the slab (4 starts); two spectators came within bonding distance (4 starts); it broke up (1 start). Another learned potential relaxed the lowest again. DFT relaxed 7 of the proposed structures.", "reaction": "MoF5(g) → MoF5*", "its_energy_eV": {"covered": {"rev-vdW-DF2": -0.98, "r²SCAN+rVV10": -1.41, "optB88-vdW": -1.15, "RPBE": 0.38, "range": "1.79 eV, 183% of their mean size (0.43 eV without RPBE)", "signs": "differ, but only by RPBE's"}, "clean": {"rev-vdW-DF2": -2.75, "r²SCAN+rVV10": -3.41, "optB88-vdW": -2.87, "RPBE": -1.73}}, "rise_from_the_clean_face_eV": {"rev-vdW-DF2": 1.77, "r²SCAN+rVV10": 2.0, "optB88-vdW": 1.72, "RPBE": 2.11, "range": "0.39 eV, 21% of their mean size (0.28 eV without RPBE)", "signs": "agree"}, "entrance": "PET-MAD pressed the molecule through the layer onto the slab and lifted it off in several ways, and DFT relaxed only the highest point of the lowest one or two, with the height of its centre held and springs that keep its bonds from stretching far, which can raise it. A point whose layer then moved by over 0.8 Å is passed over, so the easiest way in may be lower. It lay 4.0 Å from the slab, and at -0.22 eV against the free molecule in rev-vdW-DF2. So no clear barrier over the gas was seen, but the potential may hide one further in. The layer moved by up to 0.3 Å in that relaxation, so a point further in may lie higher.", "in_rev-vdW-DF2": {"bonded": "F to 1 Si; Mo to a spectator's I", "bonded_on_the_clean_face": "Mo to 1 Mo and 2 Si; F to 1 Si (×3)", "bonds_to_the_slab_Å": {"F6–Si(s)": [1.7]}, "own_bonds_Å": {"Mo1–F2": 1.89, "Mo1–F3": 1.87, "Mo1–F4": 1.86, "Mo1–F5": 1.86, "Mo1–F6": 2.26}, "bader_charge_e": -0.83, "bader_charges_e": {"Mo1": 2.41, "F2": -0.59, "F3": -0.63, "F4": -0.58, "F5": -0.57, "F6": -0.87}, "work_function_eV": {"the_layer_alone": 5.22, "with_it": 5.52}, "moment_of_the_cell_μB": 1.61, "to_the_nearest_spectators_Å": ["Mo1–I(l) 2.92", "F6–I(l) 3.15", "F3–I(l) 3.37"], "structure_Å": "Mo1 0.00 0.00 3.14; F2 0.79 1.59 3.79; F3 -1.14 0.85 1.92; F4 1.43 -1.14 3.46; F5 -1.06 -0.14 4.66; F6 1.34 0.41 1.37; Si(s) 1.42 0.58 -0.32; I(l) -1.39 -2.43 2.31; I(l) 2.15 3.44 1.15; I(l) -4.48 0.58 2.25"}, "notes": ["MoF5* is bound differently on the clean face (Mo to 1 Mo and 2 Si; F to 1 Si (×3)), so the two faces' values are of unlike states."], "doubts": ["Some of these results are doubtful; see the notes after them."], "notes_on_the_results": {"doubts": ["MoF5*, with the layer, moves an atom of the slab by about 0.93 Å, so it doesn't simply lie on the face as that was cut."]}, "run_times": ["a search for a fragment's layers with the learned potential PET-MAD (102 atoms): 2,400 s on 16 vCPUs (AMD EPYC).", "anneals by molecular dynamics, and relaxations with a learned potential, and not DFT (91 atoms): 99 s on one shared H100.", "relaxations with a learned potential, and not DFT, 2 runs (91 to 97 atoms): 1 to 2 s each on one shared H100.", "rev-vdW-DF2 relaxation of a slab in our DFT code, 12 runs (91 to 97 atoms): 82 to 1,552 s each on 16 vCPUs (AMD EPYC, Intel Xeon).", "rev-vdW-DF2 single point on a slab in our DFT code, with a search for lower electronic states, 7 runs (91 to 97 atoms): 32 to 904 s each on 16 vCPUs (AMD EPYC, Intel Xeon).", "a search for a fragment's poses with the learned potential PET-MAD (90 atoms): 601 s on 16 vCPUs (AMD EPYC).", "a search for a fragment's poses among spectators with the learned potential PET-MAD (97 atoms): 1,313 s on 16 vCPUs (AMD EPYC).", "r²SCAN+rVV10 single point on a slab in our DFT code, with a search for lower electronic states, 4 runs (91 to 97 atoms): 152 to 670 s each on 16 vCPUs (AMD EPYC, Intel Xeon).", "optB88-vdW single point on a slab in our DFT code, with a search for lower electronic states, 4 runs (91 to 97 atoms): 70 to 890 s each on 16 vCPUs (AMD EPYC, Intel Xeon).", "RPBE single point on a slab in our DFT code, with a search for lower electronic states, 4 runs (91 to 97 atoms): 124 to 808 s each on 16 vCPUs (AMD EPYC, Intel Xeon).", "rev-vdW-DF2 force constants of an adsorbate by finite differences in our DFT code (97 atoms): 1,405 s on 16 vCPUs (Intel Xeon).", "rev-vdW-DF2 relaxation with a molecule's height held in our DFT code, with the learned potential PET-MAD choosing the steps, 2 runs (97 atoms): 264 to 283 s each on 16 vCPUs (AMD EPYC)."]}